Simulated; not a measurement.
{"reaction": "Bi(OiPr)3 → Bi(OH)(OiPr)2 + propene", "what": "Loss of an alkene from OiPr in triisopropoxobismuth, in the gas", "ligands": {"OiPr": "isopropoxo", "OH": "hydroxo"}, "about": "Each species is calculated as one uncharged molecule in vacuum, in its lowest form found, whatever its form in a real solid, liquid or vapour. Molecules are chosen to fill series, and some have never been made.", "series": ["Loss of an alkene from OiPr in M(OiPr)3, in the gas", "Loss of an alkene from X in BiX3, in the gas"], "method": {"program": "The DFT code, in Gaussian basis sets, with all electrons and scalar relativity (X2C).", "structures": "Shapes, conformers and spins were searched with the learned potential OrbMol-v2. The lowest few of each spin were then relaxed in PBE0-D3(BJ), which also gave the harmonic vibrations. That used x2c-TZVPPall on C and H, and the energies' basis on other atoms.", "energies": "Single points on those structures, each with a search for lower electronic states, in x2c-TZVPPall (quadruple zeta from K on) with added diffuse functions, and with no counterpoise correction. Open shells are unrestricted, and so is a singlet where that lowers it. Each species has the spin that is lowest in ωB97M-V, which is the main method. ωB97M(2) is a double hybrid.", "CCSD(T)": "On restricted Hartree–Fock orbitals, in x2c-TZVPPall, plus MP2's change on going to x2c-QZVPPall with added diffuse functions. Hf to Hg instead have cc-pwCVTZ-PP and cc-pwCVQZ-PP, with core potentials. The valence is correlated, with any shells just under it, and the rest is frozen. It isn't extrapolated to a complete basis.", "thermal_terms": "An ideal gas at 1 bar, of rigid rotors with PBE0-D3(BJ)'s unscaled harmonic vibrations. The entropy of modes under about 100 cm⁻¹ is damped by Grimme's formula. Only one conformer counts, so entropies and free energies of floppy molecules are rough. All the methods share these terms, and the spin–orbit shift.", "charges_and_bond_orders": "Intrinsic charges and spin populations come from the DFT code's own form of intrinsic atomic orbitals, and bond orders are Wiberg–Mayer indices in similar orbitals.", "spin_orbit_coupling": "Its shift is that of self-consistent two-component PBE0, in a triple-zeta basis with spin–orbit core potentials on heavy atoms. A light degenerate radical has its first-order lowering instead, and a free F, Cl or Br atom has its hydride's shift plus that lowering (an atom's from the DFT code's built-in PBE atom)."}, "check_against_measurements": "This kind of step is unchecked, as the check had no such case. On 16 measured enthalpies of reductive elimination (of H2, CH4, SiH4 or a halogen, mostly from groups 13 and 14), ωB97M-V is off by a mean of 11 kJ/mol (3.7%), and passes the marks that were set beforehand.", "check_of_the_search": "Of 139 random reactions that were searched again, with 2.5 times the effort and other random starts, 0 of 263 species and 2 of 32 saddles came out over 4 kJ/mol lower. The largest fall in a barrier was 41 kJ/mol (13%). The reaction enthalpies moved by a mean of 0.1 kJ/mol (0.04%). That leaves out 1 whose repeat hadn't ended.", "products_less_reactants": {"enthalpy_at_298_K_kJ_per_mol": {"ωB97M-V": 63.2, "PBE0-D3(BJ)": 69.5, "r²SCAN-D4": 64.0, "ωB97M(2)": 65.1, "CCSD(T)": 61.6}, "agreement": "The 5 values agree on its sign. They span 8 kJ/mol, or 12% of ωB97M-V's.", "its_parts_kJ_per_mol": {"ωB97M-V electronic energy": 74.0, "spin–orbit shift": -0.3, "PBE0-D3(BJ) zero-point energy": -12.7, "heating to 298 K": 2.2}, "PBE0-D3(BJ)_entropy_at_298_K_J_per_mol_K": 204, "ωB97M-V_Gibbs_energy_at_1_bar_kJ_per_mol": {"298 K": 2, "500 K": -41, "700 K": -85}, "D3(BJ)_dispersion's_part_of_PBE0's_value_kJ_per_mol": 19.4}, "barrier": {"path": "One step, in the reactant's spin, in which a hydrogen moves from the alkyl group's second carbon to the ligand's donor atom, whose bond to that group breaks. No other mechanism was searched, and one may be faster.", "search": "It's the lowest found in 48 tries with the learned potential OrbMol-v2, refined in PBE0-D3(BJ). Only the potential's own saddle, which lies close by, was followed downhill to both sides.", "check_against_measurements": "This kind of step is unchecked, as the check had no such case. A check on 9 measured activation energies (of β-hydride elimination from alkyls of B, Al and Ga, and of the decay of SiH4, Si2H6 and GeH4) missed its marks, as only 5 gave a saddle in PBE0. With ωB97M-V added for such saddles, 9 of the same cases give one, and ωB97M-V is off by a mean of 10 kJ/mol (6.3%), and most on Si2H6, whose saddle lies under its products. Its changes between like molecules are 83% off, and too few are clear for a verdict.", "from_the_separate_reactants_to_the_saddle_without_tunnelling": {"enthalpy_at_298_K_kJ_per_mol": {"ωB97M-V": 247.9, "PBE0-D3(BJ)": 239.3, "r²SCAN-D4": 223.0, "ωB97M(2)": 244.5, "CCSD(T)": 248.0}, "agreement": "The 5 values agree on its sign. They span 25 kJ/mol, or 10% of ωB97M-V's.", "its_parts_kJ_per_mol": {"ωB97M-V electronic energy": 270.0, "spin–orbit shift": -1.5, "PBE0-D3(BJ) zero-point energy": -21.3, "heating to 298 K": 0.8}, "PBE0-D3(BJ)_entropy_at_298_K_J_per_mol_K": 17, "ωB97M-V_Gibbs_energy_at_1_bar_kJ_per_mol": {"298 K": 243, "500 K": 240, "700 K": 236}, "D3(BJ)_dispersion's_part_of_PBE0's_value_kJ_per_mol": 2.1}, "saddle_in_PBE0-D3(BJ)": {"imaginary_wavenumber_cm⁻¹": 1797, "breaking": [{"bond": "C–H", "length_Å": 1.329, "order": 0.44}, {"bond": "O–C", "length_Å": 2.013, "order": 0.37}], "forming": [{"bond": "O–H", "length_Å": 1.315, "order": 0.34}], "moving_hydrogen's_intrinsic_charge_e": 0.33, "centre's_intrinsic_charge_e": 1.41, "atoms_Å": "Bi 0.000 0.000 0.000; C 0.433 -2.056 3.347; C 0.689 -0.628 2.906; C 0.731 0.329 4.081; O -0.335 -0.214 2.023; H 1.210 -2.402 4.034; H 0.413 -2.725 2.486; H -0.532 -2.120 3.856; H 1.664 -0.587 2.398; H -0.228 0.322 4.603; H 1.514 0.046 4.790; H 0.926 1.347 3.741; C 3.155 -2.740 0.700; C 3.263 -1.573 -0.079; C 3.695 -1.591 -1.494; O 1.264 -1.550 -0.308; H 1.890 -2.460 0.404; H 3.447 -3.683 0.253; H 3.262 -2.655 1.775; H 3.266 -0.606 0.410; H 3.329 -0.725 -2.041; H 4.791 -1.566 -1.503; H 3.376 -2.506 -1.993; C 2.787 2.836 1.546; C 1.506 2.513 0.801; C 1.187 3.559 -0.252; O 1.658 1.239 0.209; H 2.988 2.075 2.302; H 2.721 3.808 2.040; H 3.627 2.857 0.848; H 0.685 2.494 1.536; H 1.986 3.595 -0.995; H 0.254 3.321 -0.770; H 1.080 4.551 0.193"}}, "rates": {"method": "Transition-state theory for this one path, with no tunnelling or recrossing. It's capped where the step or its reverse would outrun the collisions of hard spheres 5 Å across. It's the forward rate alone, in the high-pressure limit, so a small molecule at a reactor's pressure can be far slower, and a surface far faster. The rates aren't checked against measurements, and an error of 10 kJ/mol changes one 8-fold at 300 °C. The methods share their entropies, whose error can be tenfold too, and isn't in the spread.", "200 °C": {"log10_of_the_rate_per_s": {"ωB97M-V": -13.5, "PBE0-D3(BJ)": -12.6, "r²SCAN-D4": -10.8, "ωB97M(2)": -13.1, "CCSD(T)": -13.5}, "spread_across_methods_in_powers_of_ten": 2.8, "in_ωB97M-V": {"set_by": "the saddle", "ΔH_kJ_per_mol": 249, "log10_of_the_prefactor_of_exp(−ΔH/RT)_per_s": 13.9}}, "300 °C": {"log10_of_the_rate_per_s": {"ωB97M-V": -8.6, "PBE0-D3(BJ)": -7.9, "r²SCAN-D4": -6.4, "ωB97M(2)": -8.3, "CCSD(T)": -8.7}, "spread_across_methods_in_powers_of_ten": 2.3, "in_ωB97M-V": {"set_by": "the saddle", "ΔH_kJ_per_mol": 249, "log10_of_the_prefactor_of_exp(−ΔH/RT)_per_s": 14.1}}, "400 °C": {"log10_of_the_rate_per_s": {"ωB97M-V": -5.2, "PBE0-D3(BJ)": -4.5, "r²SCAN-D4": -3.3, "ωB97M(2)": -4.9, "CCSD(T)": -5.2}, "spread_across_methods_in_powers_of_ten": 1.9, "in_ωB97M-V": {"set_by": "the saddle", "ΔH_kJ_per_mol": 249, "log10_of_the_prefactor_of_exp(−ΔH/RT)_per_s": 14.1}}}, "species": [{"species": "Bi(OiPr)3", "name": "triisopropoxobismuth", "formula": "C9H21BiO3", "spin": "singlet", "starts_relaxed": {"by the learned potential": 56, "by DFT, until clearly higher": 2}, "in_PBE0-D3(BJ)": {"bonds_to_the_centre": [{"ligand": "OiPr", "count": 3, "distances_Å": {"Bi–O": 2.052}, "bond_order": 0.74, "relaxed_force_constant_N_per_m": 265, "ligand's_intrinsic_charge_e": -0.49}], "angles_degrees": {"O–Bi–O": [97, 98]}, "centre's_charge_e": {"intrinsic": 1.46, "Bader": 1.81}, "dipole_moment_D": 0.36, "highest_filled_level_eV": -7.25, "orbital_gap_eV": 6.57, "zero_point_energy_kJ_per_mol": 769.6, "entropy_at_298_K_J_per_mol_K": 578, "strongest_harmonic_infrared_bands_[cm⁻¹,km/mol]": [[990, 187], [1141, 144], [1163, 180], [3045, 126], [3130, 246]], "atoms_Å": "Bi 0.000 0.000 0.000; C -2.397 1.318 2.616; C -0.903 1.554 2.510; C -0.277 1.872 3.852; O -0.257 0.401 1.996; H -2.593 0.456 3.259; H -2.902 2.188 3.041; H -2.824 1.125 1.630; H -0.740 2.409 1.839; H -0.425 1.037 4.540; H 0.796 2.038 3.745; H -0.726 2.766 4.289; C -2.019 3.704 -0.777; C -0.821 2.803 -0.996; C -0.273 2.909 -2.406; O -1.231 1.472 -0.727; H -1.756 4.749 -0.956; H -2.390 3.608 0.244; H -2.824 3.427 -1.461; H -0.027 3.102 -0.298; H 0.016 3.937 -2.636; H 0.608 2.275 -2.521; H -1.031 2.593 -3.126; C 3.145 2.916 -0.032; C 2.351 1.865 0.717; C 3.210 1.084 1.692; O 1.779 0.993 -0.245; H 2.502 3.462 -0.724; H 3.596 3.629 0.661; H 3.941 2.441 -0.609; H 1.559 2.369 1.288; H 3.682 1.750 2.418; H 2.603 0.361 2.239; H 3.994 0.549 1.152"}}, {"species": "Bi(OH)(OiPr)2", "name": "hydroxodiisopropoxobismuth", "formula": "C6H15BiO3", "spin": "singlet", "starts_relaxed": {"by the learned potential": 40, "by DFT, until clearly higher": 3}, "in_PBE0-D3(BJ)": {"bonds_to_the_centre": [{"ligand": "OH", "count": 1, "distances_Å": {"Bi–O": 2.047}, "bond_order": 0.78, "relaxed_force_constant_N_per_m": 286, "ligand's_intrinsic_charge_e": -0.49}, {"ligand": "OiPr", "count": 1, "distances_Å": {"Bi–O": 2.05}, "bond_order": 0.75, "relaxed_force_constant_N_per_m": 271, "ligand's_intrinsic_charge_e": -0.49}, {"ligand": "OiPr", "count": 1, "distances_Å": {"Bi–O": 2.06}, "bond_order": 0.72, "relaxed_force_constant_N_per_m": 266, "ligand's_intrinsic_charge_e": -0.49}], "angles_degrees": {"O–Bi–O": [88, 95, 100]}, "centre's_charge_e": {"intrinsic": 1.47, "Bader": 1.8}, "dipole_moment_D": 2.0, "highest_filled_level_eV": -7.5, "orbital_gap_eV": 6.53, "zero_point_energy_kJ_per_mol": 547.5, "entropy_at_298_K_J_per_mol_K": 517, "strongest_harmonic_infrared_bands_[cm⁻¹,km/mol]": [[569, 90], [989, 99], [1145, 84], [1159, 143], [3130, 134]], "atoms_Å": "Bi 0.000 0.000 0.000; O 0.317 -1.295 -1.553; H 0.200 -0.809 -2.376; C -3.212 -1.649 -1.264; C -2.883 -0.197 -0.976; C -4.126 0.627 -0.706; O -2.041 -0.108 0.163; H -3.872 -1.734 -2.130; H -2.301 -2.213 -1.465; H -3.715 -2.094 -0.402; H -2.370 0.229 -1.852; H -4.653 0.233 0.166; H -4.803 0.598 -1.562; H -3.866 1.667 -0.506; C -1.078 3.353 -2.445; C -0.704 2.744 -1.110; C 0.143 3.687 -0.274; O -0.004 1.540 -1.369; H -1.639 4.280 -2.307; H -1.693 2.659 -3.019; H -0.178 3.573 -3.022; H -1.631 2.525 -0.560; H 1.079 3.908 -0.791; H -0.382 4.626 -0.086; H 0.387 3.244 0.695"}}, {"species": "propene", "name": "propene", "formula": "C3H6", "smiles": "C=CC", "spin": "singlet"}], "run_times": ["search over shapes, conformers and spins, with the learned potential OrbMol-v2, 3 runs (9 to 34 atoms): 18 to 527 s each on 4 vCPUs (AMD EPYC).", "PBE0-D3(BJ) relaxations and vibrations, in the DFT code, 2 runs (25 to 34 atoms): 460 to 694 s each on 16 vCPUs (AMD EPYC).", "single points in four functionals, with PBE0's charges and bond orders, in the DFT code, 3 runs (25 to 34 atoms): 150 to 334 s each on 16 vCPUs (AMD EPYC).", "PBE0-D3(BJ) relaxations and vibrations, in the DFT code (9 atoms): 12 s on 4 vCPUs (AMD EPYC).", "single points in four functionals, with PBE0's charges and bond orders, in the DFT code (9 atoms): 27 s on 4 vCPUs (AMD EPYC).", "PBE0 single points without and with spin–orbit coupling, in the DFT code, 2 runs (34 atoms): 31 to 39 s each on 16 vCPUs (AMD EPYC).", "CCSD(T) in a triple-zeta basis, and MP2 in a quadruple-zeta one, in the DFT code, 3 runs (25 to 34 atoms): 33 to 71 s each on one H200.", "PBE0 single points without and with spin–orbit coupling, in the DFT code (25 atoms): 28 s on 8 vCPUs (AMD EPYC).", "PBE0 single points without and with spin–orbit coupling, in the DFT code (9 atoms): 4 s on 4 vCPUs (AMD EPYC).", "CCSD(T) in a triple-zeta basis, and MP2 in a quadruple-zeta one, in the DFT code (9 atoms): 7 s on 8 vCPUs (AMD EPYC).", "search for the saddle point, with the learned potential OrbMol-v2 (34 atoms): 1,687 s on 4 vCPUs (AMD EPYC).", "PBE0-D3(BJ) saddle search and vibrations, in the DFT code (34 atoms): 409 s on 16 vCPUs (AMD EPYC)."]}